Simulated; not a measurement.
{"formula": "CoSbS3", "space_group": "Pnma", "property": "elastic stiffness", "method": {"name": "r²SCAN, from the stresses under strains of about 1% with the atoms relaxed, at 0 K", "program": "dft", "known_error": "In our tests of r²SCAN on semiconductors and insulators without moments, the bulk modulus was typically 6% from the measured one (167 crystals), and the shear modulus 4%, mostly too high (57). The strained cells have tetrahedra with Blöchl's correction."}, "notes": ["The constants are the independent ones, in Voigt's notation, with x along a and y in the plane of a and b.", "The first three moduli are a polycrystal's, as Hill's means of Reuss's and Voigt's bounds, and they give the sound speeds and the Debye temperature. The hydrostatic bulk modulus is a single crystal's, in the limit of zero pressure. The minimum conductivity is Cahill's estimate of what vibrations alone would carry in the same solid fully disordered, at high temperature, and isn't the crystal's.", "An elastically stable crystal can still have unstable vibrations.", "The values leave out spin–orbit coupling."], "caution": "The crystal's structure or ground state is in some doubt; see the notes after the results.", "structure": {"cell": {"a": 8.502, "b": 3.537, "c": 12.551}, "sites": [["Co", "4c", 0.1565, 0.25, 0.0463], ["Sb", "4c", 0.0191, 0.25, 0.6653], ["S", "4c", 0.1831, 0.25, 0.4925], ["S", "4c", 0.2813, 0.25, 0.2067], ["S", "4c", 0.4991, 0.25, 0.5969]], "relaxed_in": "r²SCAN", "starting_structure": "a calculated one from the Alexandria database"}, "values": {"bulk_modulus_GPa": 49.5, "shear_modulus_GPa": 34.7, "young_modulus_GPa": 84.4, "poisson_ratio": 0.22, "elastically_stable": true, "elastic_constants_GPa": {"C11": 64.7, "C12": 37.5, "C13": 28.4, "C22": 165, "C23": 26.1, "C33": 67.1, "C44": 29.4, "C55": 35.9, "C66": 55.3}, "density_g_per_cm3": 4.87, "hydrostatic_bulk_modulus_GPa": 45.6, "bulk_modulus_bounds_GPa": [45.6, 53.4], "shear_modulus_bounds_GPa": [31.6, 37.8], "universal_anisotropy_index": 1.1, "bulk_over_shear_modulus": 1.43, "young_moduli_along_x_y_z_GPa": [48.2, 141, 54.0], "linear_compressibilities_along_x_y_z_per_TPa": [9.81, 2.28, 9.87], "longitudinal_sound_speed_km_per_s": 4.43, "transverse_sound_speed_km_per_s": 2.67, "mean_sound_speed_km_per_s": 2.95, "debye_temperature_K": 330, "minimum_lattice_thermal_conductivity_W_per_m_K": 0.77}, "ground_state": {"method": "r²SCAN", "program": "dft", "energy_above_hull_meV_per_atom": 36, "magnetic_order": "none"}, "notes_on_the_results": {"notes": ["The remaining notes are on the crystal's structure and ground state.", "In r²SCAN, a gap as narrow as this crystal's is often half the real one, or less."]}, "run_times": {"this_property": ["r²SCAN relaxation in a fixed cell for the elastic constants, 7 runs (20 atoms, 912 k-points): from 49 s (1 step) to 2.2 min (7 steps) on 16 vCPUs (AMD EPYC), summing to 12 min.", "r²SCAN single point for the elastic constants (20 atoms, 912 k-points): 43 s on 16 vCPUs (AMD EPYC).", "Together these used 3.3 vCPU-hours."]}}